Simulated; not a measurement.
{"formula": "CuGaI4", "space_group": "I-4", "property": "large polarons", "method": {"name": "r²SCAN+rVV10, by Fröhlich's model and Feynman's solution of it, from the band masses, the Born charges and the vibrations at Γ, with the response to a field in r²SCAN", "program": "dft", "known_error": "In our tests on six simple semiconductors and halides, the electrons' coupling lay within 20% of the value that follows from measurements in five (listed by Devreese, arXiv:cond-mat/0004497) and was half of it in CuCl (whose measured phonon we took from memory), and holes, edges of d or f bands and compounds of Pb, Bi or Po weren't tested."}, "notes": ["Spin–orbit coupling is left out. Where an edge is made of the levels of I, other than s levels, it can change that carrier's mass severalfold, and the other values change with the mass.", "Masses are in electron masses, at the polar phonons' energy from each band edge, and α is the Fröhlich coupling. The model leaves out short-range forces, which can trap a carrier whatever its α.", "Here k is in the reciprocal vectors of the cell that is given.", "The remaining notes are on the crystal's structure and ground state.", "r²SCAN+rVV10 puts Cu's and Ag's filled d levels too high, so such a compound's gap is typically 1 to 2 eV too narrow, and can close.", "With spin–orbit coupling a gap in r²SCAN+rVV10 is usually too narrow, so it needn't be nearer the real one than the gap without."], "structure": {"cell": {"a": 6.07, "c": 11.472}, "sites": [["Cu", "2a", 0, 0, 0], ["Ga", "2c", 0, 0.5, 0.25], ["I", "8g", 0.2439, 0.2492, 0.3772]], "relaxed_in": "r²SCAN+rVV10", "starting_structure": "a measured one from the Crystallography Open Database"}, "values": {"electron_frohlich_coupling": 1.09, "electron_polaron_binding_meV": 20, "electron_polaron_mass_m_e": 0.93, "hole_frohlich_coupling": 1.46, "hole_polaron_binding_meV": 27, "hole_polaron_mass_m_e": 1.8, "mean_longitudinal_polar_phonon_meV": 18}, "ground_state": {"method": "r²SCAN+rVV10", "program": "dft", "energy_above_hull_meV_per_atom": 0, "magnetic_order": "none"}, "notes_on_the_results": {"notes": ["ε∞ is 4.87 and ε₀ is 6.18, and 1/ε∞ − 1/ε₀, as a mean over directions, is 0.0435. The longitudinal polar modes that screen most lie between 8 and 28 meV. One mean stands for them only roughly.", "Electrons, at the zone-boundary point k = (0, 0, 1): the conductivity mass is 0.77, and α uses ⟨√m⟩² = 0.77. Summed over the polar modes, α is 1.09, and with a mean phonon of 18 meV the length √(ħ/2mω) is 16.5 Å. The polaron is bound by 20.1 meV, and its mass is 0.93. Another valley at the zone-boundary point k = (0.5, 0.5, 0), 0.07 eV further from the gap, is left out.", "Holes, at Γ: the conductivity mass is 1.3, and α uses ⟨√m⟩² = 1.4, over 3 bands. Summed over the polar modes, α is 1.46, and with a mean phonon of 18 meV the length √(ħ/2mω) is 12.2 Å. The polaron is bound by 27.1 meV, and its mass is 1.8. By direction and band, the masses run from about 0.39 to 3.1 or more, so one mass stands for them only roughly. Another valley at the zone-boundary point k = (0.5, 0.5, 0), 0.13 eV further from the gap, is left out."]}, "run_times": {"this_property": ["r²SCAN+rVV10 finite-difference Γ-point phonons with their ground state (6 atoms, 75 k-points): 32 s on 16 vCPUs (AMD EPYC).", "r²SCAN DFPT permittivity and Born charges with their ground state (6 atoms, 75 k-points, further k-points of its own for the field's response): 23 s on 16 vCPUs (AMD EPYC).", "r²SCAN+rVV10 single point with band energies, 8 runs (6 atoms, 4×4×4 k-mesh): from 9 s (bands at 15 k-points) to 20 s (bands at 49 k-points) on 4 vCPUs (AMD EPYC), summing to 1.8 min.", "Together these used 22 vCPU-minutes."]}}